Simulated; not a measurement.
{"formula": "NbRh", "space_group": "Pmma", "property": "magnetic ground state among collinear orders", "method": {"name": "r²SCAN", "program": "dft", "known_error": "On metals with no moment on V to Ni or in an f shell in our tests, it told rightly whether a magnet has a net moment or is an antiferromagnet in 4 of 7, gave moments to 7 of 18 that have no magnetic order, and made weak magnets' moments several times too large."}, "notes": ["A real form can lie above another if it is made at high pressure or temperature. DFT can also misrank two forms, as r²SCAN puts rutile above anatase, and hcp Co above bcc."], "caution": "Some of these results are doubtful; see the notes after them.", "values": {"magnetic_order": "none", "kind_of_order_is_decided_in_this_method": false, "net_moment_μB_per_formula_unit": 0.0, "list_of_orders": [{"order": "parallel spins", "energy_meV_per_magnetic_atom": -1.2}, {"order": "no moments", "energy_meV_per_magnetic_atom": 0}]}, "structure": {"cell": {"a": 4.563, "b": 2.816, "c": 4.894}, "sites": [["Nb", "2e", 0.25, 0, 0.1992], ["Rh", "2f", 0.25, 0.5, 0.6884]], "relaxed_in": "r²SCAN", "starting_structure": "a measured one from the Crystallography Open Database"}, "ground_state": {"method": "r²SCAN", "program": "dft", "energy_above_hull_meV_per_atom": 25}, "notes_on_the_results": {"notes": ["By their coarse meshes of k-points, the list's energies can be several meV off.", "Another structure of this formula, a measured one (COD 2310202) in space group P4/mmm, lies 25 meV per atom below the crystal.", "No state is clearly lower than this one, of those found from seven collinear starts. The list's distances and energies, per Nb, are from rougher runs with fewer k-points, on the structure relaxed from parallel spins. With the two compared states relaxed and with the full k-points, this state lies 0.2 meV per Nb above parallel spins. That is so slight that the simpler state is shown by convention."]}}